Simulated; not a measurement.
{"formula": "CsK2MoS4", "space_group": "Fmm2", "property": "band gap", "method": {"name": "HSE06, without phonons or spin–orbit coupling", "program": "dft", "known_error": "In our one test on a magnet of a 4d or 5d metal HSE06's gap was about 2 eV wider than the measured one, and in 44 magnetic insulators of 3d metals it missed by 0.7 eV on average."}, "notes": ["Whether the gap is direct is judged in the zone of the magnetic cell, which is 4 times as large as the crystal's primitive cell and folds its bands.", "An atomic sphere holds only a third to three quarters of a 4d or 5d ion's spin.", "The remaining notes are on the crystal's structure and ground state.", "r²SCAN+rVV10 can choose the wrong magnetic order, or give one to a crystal that really has none."], "caution": "Some of these results are doubtful; see the notes after them.", "values": {"band_gap_eV": 0.96, "gap_type": "indirect", "least_direct_gap_eV": 1.1, "sizes_of_the_largest_moments_within_atomic_spheres_μB": {"Mo": 0.56}}, "structure": {"cell": {"a": 9.982, "b": 11.701, "c": 8.349}, "sites": [["Cs", "4a", 0, 0, 0], ["K", "8b", 0.25, 0.25, 0.1024], ["Mo", "4a", 0, 0, 0.4986], ["S", "8c", 0, 0.1659, 0.3586], ["S", "8d", 0.1782, 0, 0.6587]], "relaxed_in": "r²SCAN+rVV10", "starting_structure": "a calculated one from the Alexandria database"}, "ground_state": {"method": "r²SCAN+rVV10", "program": "dft", "energy_above_hull_meV_per_atom": 42, "band_gap_eV": 0.11, "magnetic_order": "antiferromagnetic"}, "notes_on_the_results": {"notes": ["HSE06 can hold up moments and open a false gap in a compound of a 4d or 5d metal that is really a metal, as many ruthenates and molybdates are.", "The remaining notes are on the crystal's structure and ground state.", "In its magnetic order, a distortion strains the crystal by up to 0.3% and shifts atoms by up to 0.07 Å, which is averaged out in the structure that is given.", "Calculated moments can open a gap as narrow as this crystal's in one that is really a metal, as r²SCAN's do in TaSe₂, though a real gap may also be wider."]}, "run_times": {"this_property": ["HSE06 single point with band energies, 3 runs (32 atoms, 6 k-points, spin-polarised): from 2.1 min (bands at 6 k-points) to 5.8 min (bands at 7 k-points) on 32 vCPUs (Intel Xeon), summing to 13 min.", "PBEsol+U single point, 2 runs (32 atoms, 4 k-points, spin-polarised): 31 to 40 s each on 4 vCPUs (Intel Xeon).", "PBEsol+U search for the lowest filling of the orbitals (32 atoms, 4 k-points, spin-polarised, light settings): 5.7 min on 4 vCPUs (Intel Xeon).", "Together these used 7.2 vCPU-hours."]}}